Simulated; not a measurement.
{"formula": "CsAu3Se2", "space_group": "P-3m1", "property": "Seebeck coefficient against doping and temperature", "of": {"carriers": "electrons"}, "method": {"name": "Boltzmann equation at a constant relaxation time, on HSE06's bands with spin–orbit coupling, as our own script fitted them to its levels and r²SCAN's", "program": "The DFT code and BoltzTraP2 26.3.1", "known_error": "In our only tests with gaps over 1 eV in r²SCAN, on three oxides and TiCoSb, whose gaps reach 2.2 eV, it fell short of all 14 measured coefficients, typically by a third."}, "notes": ["BoltzTraP2 interpolated the bands from 212 k-points that symmetry leaves distinct, and misses further points near the edges by about 1 meV.", "Each mass is that of one parabolic band with as many electrons and the same conductivity or Seebeck coefficient.", "The values without an axis are for grains of all orientations side by side.", "While one sign of carrier conducts, the coefficient depends on how the relaxation time changes with energy, and not on its length. The second set of values has scattering in proportion to the density of states, which in doped crystals missed measurements by more, nearly always falling short, and sometimes had the wrong sign.", "Doping only moves the Fermi level in the static crystal's bands, which is crude at 10²¹ per cm³. Phonon drag and polarons are left out, and whether the crystal can be so doped or so heated isn't calculated.", "The remaining notes are on the crystal's structure and ground state.", "The gap in r²SCAN+rVV10 is typically 20 to 30% too narrow, by our tests.", "With spin–orbit coupling a gap in r²SCAN+rVV10 is usually too narrow, so it needn't be nearer the real one than the gap without."], "caution": "Some of these results are doubtful; see the notes after them.", "values": {"net_doping_per_cm3": [1e+18, 1e+19, 1e+20, 1e+21], "seebeck_coefficient_microvolt_per_K": {"300 K": [-508, -313, -139, -49], "600 K": [-610, -413, -224, -88], "900 K": [-672, -474, -281, -118]}, "seebeck_coefficient_with_scattering_by_density_of_states_microvolt_per_K": {"300 K": [-436, -247, -94, -4], "600 K": [-538, -341, -157, -25], "900 K": [-594, -396, -205, -53]}, "seebeck_coefficient_by_axis_microvolt_per_K": {"a": {"300 K": [-502, -307, -134, -48], "600 K": [-604, -407, -219, -88], "900 K": [-668, -471, -278, -119]}, "c": {"300 K": [-530, -335, -152, -50], "600 K": [-627, -429, -237, -87], "900 K": [-682, -484, -288, -116]}}, "conductivity_over_relaxation_time_1e18_per_ohm_m_s": {"300 K": [0.062, 0.63, 6.4, 54], "600 K": [0.061, 0.61, 6.1, 51], "900 K": [0.057, 0.57, 5.6, 47]}, "conductivity_over_relaxation_time_by_axis_1e18_per_ohm_m_s": {"a": {"300 K": [0.072, 0.72, 7.1, 56], "600 K": [0.068, 0.68, 6.6, 53], "900 K": [0.061, 0.61, 6.0, 50]}, "c": {"300 K": [0.042, 0.43, 4.9, 51], "600 K": [0.049, 0.49, 5.0, 47], "900 K": [0.048, 0.48, 4.8, 42]}}, "fermi_level_above_the_conduction_band_bottom_eV": {"300 K": [-0.08, -0.02, 0.07, 0.27], "600 K": [-0.22, -0.1, 0.03, 0.25], "900 K": [-0.4, -0.22, -0.03, 0.23]}, "conductivity_mass_in_electron_masses": {"300 K": [0.45, 0.45, 0.44, 0.52], "600 K": [0.46, 0.46, 0.46, 0.55], "900 K": [0.5, 0.5, 0.51, 0.6]}, "seebeck_mass_in_electron_masses": {"300 K": [1.1, 1.1, 1.2, 1.6], "600 K": [1.2, 1.2, 1.3, 1.6], "900 K": [1.3, 1.3, 1.4, 1.5]}, "highest_power_factor_over_relaxation_time_1e10_W_per_m_K2_s": {"300 K": 13, "600 K": 41, "900 K": 68}, "doping_at_that_power_factor_per_cm3": {"300 K": 1e+21, "600 K": 7e+20, "900 K": 7e+20}, "seebeck_coefficient_at_that_power_factor_microvolt_per_K": {"300 K": -49, "600 K": -105, "900 K": -144}, "with_a_coefficient_of_at_least_100_microvolt_per_K": {"highest_power_factor_over_relaxation_time_1e10_W_per_m_K2_s": {"300 K": 12}, "doping_at_that_power_factor_per_cm3": {"300 K": 1e+20}, "seebeck_coefficient_at_that_power_factor_microvolt_per_K": {"300 K": -118}}, "gap_of_these_bands_eV": 2.27}, "structure": {"cell": {"a": 6.282, "c": 5.144}, "sites": [["Cs", "1a", 0, 0, 0], ["Au", "3f", 0.5, 0, 0.5], ["Se", "2d", "1/3", "2/3", 0.1796]], "relaxed_in": "r²SCAN+rVV10", "starting_structure": "a measured one from the Crystallography Open Database"}, "ground_state": {"method": "r²SCAN+rVV10", "program": "dft", "energy_above_hull_meV_per_atom": 0, "magnetic_order": "none"}, "notes_on_the_results": {"notes": ["The bands are r²SCAN's, corrected by a fit to HSE06's own levels at 40 k-points. Near the edges the fit misses a point that is left out of it by about 4 meV, on average.", "The bands have a gap of 2.27 eV, against a gap of 1.84 eV in r²SCAN with spin–orbit coupling.", "Within 0.3 eV of their bottom, the conduction bands have minima at a point near k = (0, 0, 0.08) (2 valleys), at M (3 valleys, 0.03 eV higher) and at A (one valley, 0.07 eV higher). Here k is in the reciprocal axes of the conventional cell. Valleys with a barrier of under 15 meV between them count as one.", "The highest power factor is sought among the dopings of 10¹⁷ to 10²¹ per cm³ that give the coefficient the carriers' own sign, and leave the Fermi level within 0.5 eV of the gap. At 300 K it is still rising at one of those limits. At 300 K its coefficient is under 100 μV/K in size, so the carriers' own conduction of heat would leave a poor thermoelectric."]}, "run_times": {"this_property": ["r²SCAN single point, 2 runs (6 atoms): 10 s (80 k-points) and 11 s (243 k-points) on 4 vCPUs (AMD EPYC).", "r²SCAN single point with band energies, 4 runs (6 atoms, 80 k-points): from 6 s (bands at 6 k-points) to 11 s (bands at 52 k-points) on 4 vCPUs (AMD EPYC), summing to 33 s.", "r²SCAN+SOC single point with band energies, 3 runs (6 atoms, 80 k-points): from 10 s (bands at 31 k-points) to 34 s (bands at 130 k-points) on 16 vCPUs (AMD EPYC), summing to 66 s.", "r²SCAN+SOC single point with band energies (6 atoms, 80 k-points, bands at 10 k-points): 17 s on 4 vCPUs (AMD EPYC).", "Gaussian-process model of a hybrid's correction to the bands, 3 runs: 1 to 2 s each on 4 vCPUs (AMD EPYC), summing to 5 s.", "HSE06+SOC single point with band energies, 2 runs (6 atoms, 36 k-points, light settings): 81 s (bands at 12 k-points) and 2.6 min (bands at 18 k-points) on 16 vCPUs.", "BoltzTraP2, band interpolation and Boltzmann transport (6 atoms, 5 bands, 212 irreducible k-points): 5 s on 4 vCPUs (AMD EPYC).", "BoltzTraP2, band interpolation and search for valleys (6 atoms, 5 bands, 212 irreducible k-points): 3 s on 4 vCPUs (AMD EPYC).", "Together these used 86 vCPU-minutes."]}}